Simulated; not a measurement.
{"material": "amorphous Zr₇₃Si₂₇", "nominal_atomic_percent": {"Si": 27.0, "Zr": 73.0}, "how_its_cells_were_made": "The learned potential PET-MAD-S 1.6 cooled 6 melts of about 100 atoms (starting temperature 2400 to 2800 K) at 27 to 31 K/ps, with its pressure corrected to DFT's, to 45% of their starting temperature, and then to 300 K in a few ps. VASP, in r²SCAN at one k-point, without spin, then relaxed each glass's atoms and volume at 0 K. So fast a quench leaves more disorder than a real glass has, and the composition may really crystallise or unmix.", "cell": "Number 4 of 6. One cell's values scatter about the glass's.", "atoms_in_the_cell": {"Si": 27, "Zr": 73}, "structure": {"method": "A learned potential's quench, relaxed in r²SCAN by VASP.", "cubic_cell_side_angstrom": 12.711, "positions_angstrom": {"Si": [[6.72, 9.15, 10.97], [8.47, 0.88, 4.44], [6.23, 3.3, 10.74], [9.39, 5.47, 12.19], [12.42, 12.71, 4.61], [3.55, 3.24, 2.82], [2.07, 12.15, 5.82], [3.85, 11.55, 9.91], [10.28, 0.44, 12.19], [9.97, 9.04, 7.5], [5.67, 9.77, 2.06], [8.23, 5.94, 4.66], [2.0, 8.24, 4.91], [12.46, 4.65, 1.84], [6.36, 9.42, 5.89], [11.56, 8.87, 11.34], [2.33, 11.17, 1.76], [4.96, 6.35, 8.71], [11.23, 8.82, 2.86], [5.05, 0.01, 11.76], [3.18, 7.69, 11.96], [11.4, 3.85, 5.68], [2.23, 2.96, 11.43], [12.19, 1.04, 8.5], [8.53, 4.76, 8.55], [4.69, 0.02, 4.59], [12.42, 5.71, 8.87]], "Zr": [[6.98, 11.31, 3.97], [0.69, 1.94, 6.23], [12.28, 12.58, 1.49], [0.85, 9.31, 0.51], [2.38, 5.36, 0.99], [10.05, 6.76, 9.87], [2.0, 9.77, 7.15], [8.37, 11.41, 6.94], [12.24, 4.49, 11.54], [7.48, 1.08, 11.79], [6.46, 1.22, 6.28], [11.27, 6.92, 0.73], [0.74, 10.37, 3.78], [10.24, 6.29, 6.86], [7.75, 1.77, 8.68], [11.96, 8.56, 5.58], [10.51, 10.54, 0.63], [1.54, 3.53, 8.88], [9.28, 3.26, 10.78], [3.63, 2.09, 5.93], [0.74, 6.8, 11.2], [2.27, 6.9, 8.78], [6.59, 11.58, 9.65], [3.34, 5.99, 4.01], [8.23, 6.2, 1.88], [7.27, 11.03, 0.15], [12.47, 1.78, 11.1], [4.77, 11.34, 7.13], [7.01, 6.43, 6.95], [3.87, 10.24, 4.32], [8.84, 0.55, 1.83], [10.39, 1.12, 6.32], [1.91, 0.01, 8.52], [7.08, 6.06, 10.55], [11.89, 11.32, 7.1], [5.86, 3.88, 8.09], [4.5, 8.85, 9.54], [8.57, 3.5, 3.23], [11.01, 3.49, 8.35], [10.41, 3.15, 0.83], [2.29, 0.03, 12.02], [5.39, 5.06, 1.92], [6.07, 7.61, 3.76], [8.86, 8.61, 5.02], [4.2, 7.8, 6.5], [12.19, 11.57, 10.59], [1.24, 3.95, 4.12], [9.77, 0.29, 9.45], [4.18, 10.22, 12.37], [6.07, 1.85, 3.12], [4.46, 2.49, 0.24], [3.35, 4.83, 6.85], [1.77, 9.77, 10.38], [5.84, 4.41, 4.88], [8.53, 9.12, 2.18], [11.4, 2.2, 3.46], [3.25, 8.36, 2.1], [8.57, 3.61, 6.14], [12.29, 8.47, 8.69], [5.83, 7.65, 0.34], [9.47, 10.19, 10.01], [4.33, 1.66, 9.6], [8.84, 8.21, 12.19], [0.66, 7.04, 2.96], [4.01, 5.03, 10.89], [10.84, 5.87, 3.85], [4.77, 12.38, 1.75], [7.41, 8.77, 8.35], [0.67, 5.98, 6.22], [10.24, 11.33, 3.91], [1.16, 2.44, 1.13], [7.36, 3.75, 0.42], [2.19, 0.76, 3.39]]}}, "density": {"method": "The volume that VASP's r²SCAN gave after the learned potential's quench.", "known_error": "Against 31 measured amorphous metals it was 3% high on average, and its root-mean-square error in a change was 9%.", "g_per_cm3": 6.0}, "resistivity": {"method": "Calculated by the Kubo–Greenwood formula, in r²SCAN without spin, by our plane-wave PAW DFT code, at 500 eV on a shifted 3×3×3 mesh. The formula's delta function is broadened to a half-width of 0.1 eV at 1/e of its height. The conductivity is averaged over the axes. The structure is VASP's relaxed one, with no thermal motion, so the temperature enters only by the Fermi function. Spin–orbit coupling, localisation beyond the cell, and a real sample's impurities, voids and surfaces are left out.", "known_error": "It narrowly missed our bar on 93 measured amorphous metals with under 40% of Mn, Fe and Co. It was about 10% low on average, and the root-mean-square error of the logarithm was 26% (32% among films), against 53% for one constant. By a split made afterwards, the 71 that are based on transition metals give 21% against 28%, with 83% of clearly different pairs in the right order, where our bar is 85%. All ten that measure over 300 µΩ cm came out at 0.4 to 0.7 of that. Only one of the 93 held nitrogen, and none was a boride or phosphide of an early transition metal.", "at_300_k_microohm_cm": 184.0, "at_other_broadenings_microohm_cm": {"0.05 eV": 201.0, "0.2 eV": 178.0, "0.4 eV": 176.0}, "notes_on_the_results": {"cautions": ["Among the checked alloys that were calculated at 100 to 200 µΩ cm, one constant did as well as this method (22%), so a small difference from another such alloy may not be real."]}}, "density_of_states": {"method": "Our sums over the same levels, in r²SCAN without spin, by our plane-wave PAW DFT code, each broadened by exp(−x²/s²) with s = 0.15 eV, and counting both spins.", "known_error": "It wasn't checked against measurements. A measured Sommerfeld coefficient is larger than the bare one, by the electrons' coupling to vibrations and spins.", "at_the_fermi_level_per_ev_and_atom": 0.85}, "run_times": ["r²SCAN ground state and Kubo–Greenwood sums in our DFT code (100 atoms): 271 s on 16 vCPUs (AMD EPYC)."]}